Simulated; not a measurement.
{"formula": "Ba2CdWO6", "space_group": "Fm-3m", "property": "Bader charges", "method": {"name": "r²SCAN, with Bader's analysis of the density", "program": "our DFT code", "known_error": "In our tests on over 100 crystals, our DFT code's and VASP's mean charges of an element differed by 0.01 e in the median, and by about 0.3 e at most, in perchlorates, where our DFT code's match a calculation with all the electrons."}, "notes": ["A Bader charge is not an oxidation state: in a salt it's usually smaller, and in an alloy it also counts how the atoms share the space.", "Our own script averages the atoms' charges, and gives any maximum of the density on a bond between two like atoms of a non-metal or metalloid to those atoms.", "The values leave out spin–orbit coupling.", "The remaining notes are on the crystal's structure and ground state.", "In a wide-gap oxide of Ti, V, Nb, Ta, Mo or W, the gap in r²SCAN is typically 0 to 15% below the measured edge of absorption, by our tests.", "With spin–orbit coupling a gap in r²SCAN is usually too narrow, so it needn't be nearer the real one than the gap without."], "structure": {"cell": {"a": 8.363}, "sites": [["Ba", "8c", 0.25, 0.25, 0.25], ["Cd", "4a", 0, 0, 0], ["W", "4b", 0.5, 0.5, 0.5], ["O", "24e", 0.2704, 0, 0]], "relaxed_in": "r²SCAN", "starting_structure": "a calculated one from the Open Quantum Materials Database"}, "values": {"mean_charges_e": {"Ba": 1.62, "Cd": 1.35, "W": 3.12, "O": -1.28}, "mean_basin_volumes_Å3": {"Ba": 22.7, "Cd": 13.1, "W": 8.4, "O": 13.2}}, "ground_state": {"method": "r²SCAN", "program": "our DFT code", "energy_above_hull_meV_per_atom": 0, "magnetic_order": "none"}, "run_times": {"this_property": ["Our DFT code, r²SCAN single point with Bader charges (10 atoms, 7×7×7 k-mesh): 13 s on 4 vCPUs (Intel Xeon)."]}}